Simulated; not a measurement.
{"formula": "TaO2F", "space_group": "Imma", "property": "Seebeck coefficient against doping and temperature", "of": {"carriers": "electrons"}, "method": {"name": "Boltzmann equation at a constant relaxation time, on r²SCAN's bands with spin–orbit coupling", "program": "The DFT code and BoltzTraP2 26.3.1", "known_error": "In our only tests with gaps over 1 eV in r²SCAN, on three oxides and TiCoSb, whose gaps reach 2.2 eV, it fell short of all 14 measured coefficients, typically by a third."}, "notes": ["BoltzTraP2 interpolated the bands from 388 k-points that symmetry leaves distinct, and misses further points near the edges by about 1 meV.", "Each mass is that of one parabolic band with as many electrons and the same conductivity or Seebeck coefficient.", "The values without an axis are for grains of all orientations side by side.", "While one sign of carrier conducts, the coefficient depends on how the relaxation time changes with energy, and not on its length. The second set of values has scattering in proportion to the density of states, which in doped crystals missed measurements by more, nearly always falling short, and sometimes had the wrong sign.", "Doping only moves the Fermi level in the static crystal's bands, which is crude at 10²¹ per cm³. Phonon drag and polarons are left out, and whether the crystal can be so doped or so heated isn't calculated.", "The remaining notes are on the crystal's structure and ground state.", "In a wide-gap oxide of Ti, V, Nb, Ta, Mo or W, the gap in r²SCAN is typically 0 to 15% below the measured edge of absorption, by our tests.", "With spin–orbit coupling a gap in r²SCAN is usually too narrow, so it needn't be nearer the real one than the gap without."], "structure": {"cell": {"a": 5.615, "b": 7.666, "c": 5.637}, "sites": [["Ta", "4e", 0, 0.25, 0.0288], ["O", "4a", 0, 0, 0], ["O", "4c", 0.25, 0.25, 0.25], ["F", "4d", 0.25, 0.25, 0.75]], "relaxed_in": "r²SCAN", "starting_structure": "a calculated one from the Open Quantum Materials Database"}, "values": {"net_doping_per_cm3": [1e+18, 1e+19, 1e+20, 1e+21], "seebeck_coefficient_microvolt_per_K": {"300 K": [-467, -276, -133, -61], "600 K": [-614, -419, -242, -112], "900 K": [-699, -501, -311, -148]}, "seebeck_coefficient_with_scattering_by_density_of_states_microvolt_per_K": {"300 K": [-388, -198, -54, -31], "600 K": [-500, -304, -133, -63], "900 K": [-581, -384, -202, -94]}, "seebeck_coefficient_by_axis_microvolt_per_K": {"a": {"300 K": [-469, -278, -131, -53], "600 K": [-607, -411, -232, -98], "900 K": [-684, -487, -296, -134]}, "b": {"300 K": [-446, -256, -143, -94], "600 K": [-656, -462, -296, -156], "900 K": [-763, -566, -375, -191]}, "c": {"300 K": [-470, -279, -133, -55], "600 K": [-611, -415, -236, -102], "900 K": [-689, -491, -301, -136]}}, "conductivity_over_relaxation_time_1e18_per_ohm_m_s": {"300 K": [0.043, 0.42, 4.0, 38], "600 K": [0.04, 0.4, 3.9, 38], "900 K": [0.039, 0.39, 3.8, 38]}, "conductivity_over_relaxation_time_by_axis_1e18_per_ohm_m_s": {"a": {"300 K": [0.07, 0.7, 6.7, 57], "600 K": [0.065, 0.64, 6.2, 55], "900 K": [0.059, 0.59, 5.8, 52]}, "b": {"300 K": [0.016, 0.15, 1.2, 21], "600 K": [0.015, 0.15, 1.6, 24], "900 K": [0.019, 0.19, 2.0, 27]}, "c": {"300 K": [0.043, 0.43, 4.1, 37], "600 K": [0.04, 0.4, 3.9, 36], "900 K": [0.038, 0.38, 3.7, 34]}}, "fermi_level_above_the_conduction_band_bottom_eV": {"300 K": [-0.07, -0.01, 0.09, 0.27], "600 K": [-0.21, -0.09, 0.04, 0.25], "900 K": [-0.39, -0.21, -0.02, 0.23]}, "conductivity_mass_in_electron_masses": {"300 K": [0.66, 0.66, 0.71, 0.74], "600 K": [0.71, 0.71, 0.72, 0.74], "900 K": [0.73, 0.73, 0.73, 0.75]}, "seebeck_mass_in_electron_masses": {"300 K": [0.81, 0.84, 1.1, 2.1], "600 K": [1.3, 1.3, 1.5, 2.1], "900 K": [1.6, 1.6, 1.7, 2.0]}, "highest_power_factor_over_relaxation_time_1e10_W_per_m_K2_s": {"300 K": 14, "600 K": 47, "900 K": 83}, "doping_at_that_power_factor_per_cm3": {"300 K": 1e+21, "600 K": 1e+21, "900 K": 1e+21}, "seebeck_coefficient_at_that_power_factor_microvolt_per_K": {"300 K": -61, "600 K": -112, "900 K": -148}, "with_a_coefficient_of_at_least_100_microvolt_per_K": {"highest_power_factor_over_relaxation_time_1e10_W_per_m_K2_s": {"300 K": 11}, "doping_at_that_power_factor_per_cm3": {"300 K": 3e+20}, "seebeck_coefficient_at_that_power_factor_microvolt_per_K": {"300 K": -100}}, "gap_of_these_bands_eV": 2.92}, "ground_state": {"method": "r²SCAN", "program": "dft", "energy_above_hull_meV_per_atom": 38, "magnetic_order": "none"}, "notes_on_the_results": {"notes": ["The bands have a gap of 2.92 eV, against a gap of 3.04 eV without spin–orbit coupling.", "Within 0.3 eV of their bottom, the conduction bands have minima at Γ (one valley) and at Γ (one valley, 0.13 eV higher).", "The highest power factor is sought among the dopings of 10¹⁷ to 10²¹ per cm³ that give the coefficient the carriers' own sign, and leave the Fermi level within 0.5 eV of the gap. At 300, 600 and 900 K it is still rising at one of those limits. At 300 K its coefficient is under 100 μV/K in size, so the carriers' own conduction of heat would leave a poor thermoelectric.", "The remaining notes are on the crystal's structure and ground state.", "The crystal lies 38 meV per atom above another structure of this formula, one from our own calculations in space group P3_121."]}, "run_times": {"this_property": ["r²SCAN+SOC single point with band energies, 3 runs (8 atoms, 4×4×4 k-mesh): from 7 s (bands at 58 k-points) to 16 s (bands at 220 k-points) on 16 vCPUs (AMD EPYC), summing to 35 s.", "BoltzTraP2, band interpolation and Boltzmann transport (8 atoms, 9 bands, 388 irreducible k-points): 10 s on 4 vCPUs (AMD EPYC).", "BoltzTraP2, band interpolation and search for valleys (8 atoms, 9 bands, 388 irreducible k-points): 4 s on 4 vCPUs (AMD EPYC).", "Together these used 10 vCPU-minutes."]}}